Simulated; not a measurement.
{"series": "Ions by the loss of Cl from CClIX, in the gas", "what_changes": "the ligand X", "about": "These values are gathered from the members' own records, and the series may have further members that aren't given here. A pair of members is compared in the methods that have both. The methods disagree on it if two put it in opposite orders, each by more than any stated margin, and it's otherwise too close to tell if one is within that margin. Signs are counted likewise. A percentage is null where the mean size is within the margin. Agreement between methods doesn't show that they're right.", "quantities": [{"quantity": "the threshold at 0 K of dissociative attachment, with the electron on what is lost, in eV", "methods_and_checks": ["A threshold is the least energy that an electron has to bring for the parts at rest, with no barrier or resonance calculated, and a negative one means that the step gives out energy. Single points in PySCF, in a triple-zeta basis with diffuse functions (quadruple zeta for CCSD(T)), on ωB97X-D3(BJ) structures, with a shared spin–orbit shift and, unless the value is vertical, zero-point energy. A member may never have been made. Each ion has the lowest form that any start reached. Other isomers weren't searched for, and may lie lower. Thresholds of attachment aren't checked against measurements."], "members": [{"member": "e⁻ + CHClI → CHI + Cl⁻ (X = H)", "note": "The methods disagree on the spin of CHI: the triplet is lower in PBE0-D3(BJ) and r²SCAN-D4, by up to 0.25 eV. The relaxed CHI is taken as the singlet in every method. In the reference determinant of CCSD(T), CHI is a mixture of spins (⟨S²⟩ is 0.48, against 0.00 for a pure singlet), which makes CCSD(T) less sure.", "ωB97M-V": 0.15, "PBE0-D3(BJ)": 0.46, "r²SCAN-D4": 0.42, "B2GP-PLYP-D3(BJ)": 0.22, "CCSD(T)": 0.1}, {"member": "e⁻ + CFClI → CFI + Cl⁻ (X = F)", "ωB97M-V": -0.87, "PBE0-D3(BJ)": -0.56, "r²SCAN-D4": -0.65, "B2GP-PLYP-D3(BJ)": -0.76, "CCSD(T)": -0.9}, {"member": "e⁻ + CClBrI → CBrI + Cl⁻ (X = Br)", "ωB97M-V": -0.5, "PBE0-D3(BJ)": -0.28, "r²SCAN-D4": -0.41, "B2GP-PLYP-D3(BJ)": -0.45, "CCSD(T)": -0.6}], "agreement": {"margin": 0.05, "all methods": {"on_each_member's_sign": {"agree": 3, "disagree": 0}, "on_each_pair's_order": {"agree": 3, "disagree": 0}}, "PBE0-D3(BJ) against ωB97M-V": {"on_each_member's_sign": {"agree": 3, "disagree": 0}, "on_each_pair's_order": {"agree": 3, "disagree": 0}, "mean_difference": 0.28, "mean_absolute_difference_as_percent_of_the_mean_size": 55.3, "mean_absolute_difference_in_changes_between_members_as_percent_of_their_mean_size": 8.8}, "r²SCAN-D4 against ωB97M-V": {"on_each_member's_sign": {"agree": 3, "disagree": 0}, "on_each_pair's_order": {"agree": 3, "disagree": 0}, "mean_difference": 0.193, "mean_absolute_difference_as_percent_of_the_mean_size": 38.2, "mean_absolute_difference_in_changes_between_members_as_percent_of_their_mean_size": 17.6}, "B2GP-PLYP-D3(BJ) against ωB97M-V": {"on_each_member's_sign": {"agree": 3, "disagree": 0}, "on_each_pair's_order": {"agree": 3, "disagree": 0}, "mean_difference": 0.0767, "mean_absolute_difference_as_percent_of_the_mean_size": 15.1, "mean_absolute_difference_in_changes_between_members_as_percent_of_their_mean_size": 5.9}, "CCSD(T) against ωB97M-V": {"on_each_member's_sign": {"agree": 3, "disagree": 0}, "on_each_pair's_order": {"agree": 3, "disagree": 0}, "mean_difference": -0.06, "mean_absolute_difference_as_percent_of_the_mean_size": 11.8, "mean_absolute_difference_in_changes_between_members_as_percent_of_their_mean_size": 6.9}}}, {"quantity": "the threshold at 0 K of dissociative ionisation, in eV", "methods_and_checks": ["A threshold is the least energy that an electron has to bring for the parts at rest, with no barrier or resonance calculated, and a negative one means that the step gives out energy. Single points in PySCF, in a triple-zeta basis with diffuse functions (quadruple zeta for CCSD(T)), on ωB97X-D3(BJ) structures, with a shared spin–orbit shift and, unless the value is vertical, zero-point energy. A member may never have been made. Each ion has the lowest form that any start reached. Other isomers weren't searched for, and may lie lower. The check that follows covers only the members that are marked as within it. On 16 measured thresholds of dissociative ionisation (of halomethanes, three hydrides and three carbonyls), ωB97M-V is off by a mean of 0.25 eV (2.1%), which passes the limit of 3% that was set beforehand, as do its trends."], "members": [{"member": "e⁻ + CHClI → CHI⁺ + Cl + 2 e⁻ (X = H)", "ωB97M-V": 12.37, "PBE0-D3(BJ)": 12.45, "r²SCAN-D4": 12.39, "B2GP-PLYP-D3(BJ)": 12.19, "CCSD(T)": 12.14}, {"member": "e⁻ + CFClI → CFI⁺ + Cl + 2 e⁻ (X = F)", "ωB97M-V": 12.04, "PBE0-D3(BJ)": 12.11, "r²SCAN-D4": 12.04, "B2GP-PLYP-D3(BJ)": 11.93, "CCSD(T)": 11.93}, {"member": "e⁻ + CClBrI → CBrI⁺ + Cl + 2 e⁻ (X = Br)", "ωB97M-V": 11.55, "PBE0-D3(BJ)": 11.53, "r²SCAN-D4": 11.41, "B2GP-PLYP-D3(BJ)": 11.36, "CCSD(T)": 11.39}], "agreement": {"margin": 0.05, "all methods": {"on_each_member's_sign": {"agree": 3, "disagree": 0}, "on_each_pair's_order": {"agree": 3, "disagree": 0}}, "PBE0-D3(BJ) against ωB97M-V": {"on_each_member's_sign": {"agree": 3, "disagree": 0}, "on_each_pair's_order": {"agree": 3, "disagree": 0}, "mean_difference": 0.0433, "mean_absolute_difference_as_percent_of_the_mean_size": 0.5, "mean_absolute_difference_in_changes_between_members_as_percent_of_their_mean_size": 12.2}, "r²SCAN-D4 against ωB97M-V": {"on_each_member's_sign": {"agree": 3, "disagree": 0}, "on_each_pair's_order": {"agree": 3, "disagree": 0}, "mean_difference": -0.04, "mean_absolute_difference_as_percent_of_the_mean_size": 0.4, "mean_absolute_difference_in_changes_between_members_as_percent_of_their_mean_size": 19.5}, "B2GP-PLYP-D3(BJ) against ωB97M-V": {"on_each_member's_sign": {"agree": 3, "disagree": 0}, "on_each_pair's_order": {"agree": 3, "disagree": 0}, "mean_difference": -0.16, "mean_absolute_difference_as_percent_of_the_mean_size": 1.3, "mean_absolute_difference_in_changes_between_members_as_percent_of_their_mean_size": 9.8}, "CCSD(T) against ωB97M-V": {"on_each_member's_sign": {"agree": 3, "disagree": 0}, "on_each_pair's_order": {"agree": 3, "disagree": 0}, "mean_difference": -0.167, "mean_absolute_difference_as_percent_of_the_mean_size": 1.4, "mean_absolute_difference_in_changes_between_members_as_percent_of_their_mean_size": 14.6}}}, {"quantity": "the threshold at 0 K of dissociative attachment, with the electron on what remains, in eV", "methods_and_checks": ["A threshold is the least energy that an electron has to bring for the parts at rest, with no barrier or resonance calculated, and a negative one means that the step gives out energy. Single points in PySCF, in a triple-zeta basis with diffuse functions (quadruple zeta for CCSD(T)), on ωB97X-D3(BJ) structures, with a shared spin–orbit shift and, unless the value is vertical, zero-point energy. A member may never have been made. Each ion has the lowest form that any start reached. Other isomers weren't searched for, and may lie lower. Thresholds of attachment aren't checked against measurements."], "members": [{"member": "e⁻ + CHClI → CHI⁻ + Cl (X = H)", "ωB97M-V": 2.04, "PBE0-D3(BJ)": 2.14, "r²SCAN-D4": 2.05, "B2GP-PLYP-D3(BJ)": 2.01, "CCSD(T)": 1.92}, {"member": "e⁻ + CFClI → CFI⁻ + Cl (X = F)", "ωB97M-V": 1.13, "PBE0-D3(BJ)": 1.27, "r²SCAN-D4": 1.17, "B2GP-PLYP-D3(BJ)": 1.12, "CCSD(T)": 1.08}, {"member": "e⁻ + CClBrI → CBrI⁻ + Cl (X = Br)", "ωB97M-V": 1.02, "PBE0-D3(BJ)": 1.06, "r²SCAN-D4": 0.92, "B2GP-PLYP-D3(BJ)": 0.96, "CCSD(T)": 0.86}], "agreement": {"margin": 0.05, "all methods": {"on_each_member's_sign": {"agree": 3, "disagree": 0}, "on_each_pair's_order": {"agree": 3, "disagree": 0}}, "PBE0-D3(BJ) against ωB97M-V": {"on_each_member's_sign": {"agree": 3, "disagree": 0}, "on_each_pair's_order": {"agree": 3, "disagree": 0}, "mean_difference": 0.0933, "mean_absolute_difference_as_percent_of_the_mean_size": 6.7, "mean_absolute_difference_in_changes_between_members_as_percent_of_their_mean_size": 9.8}, "r²SCAN-D4 against ωB97M-V": {"on_each_member's_sign": {"agree": 3, "disagree": 0}, "on_each_pair's_order": {"agree": 3, "disagree": 0}, "mean_difference": -0.0167, "mean_absolute_difference_as_percent_of_the_mean_size": 3.6, "mean_absolute_difference_in_changes_between_members_as_percent_of_their_mean_size": 13.7}, "B2GP-PLYP-D3(BJ) against ωB97M-V": {"on_each_member's_sign": {"agree": 3, "disagree": 0}, "on_each_pair's_order": {"agree": 3, "disagree": 0}, "mean_difference": -0.0333, "mean_absolute_difference_as_percent_of_the_mean_size": 2.4, "mean_absolute_difference_in_changes_between_members_as_percent_of_their_mean_size": 4.9}, "CCSD(T) against ωB97M-V": {"on_each_member's_sign": {"agree": 3, "disagree": 0}, "on_each_pair's_order": {"agree": 3, "disagree": 0}, "mean_difference": -0.11, "mean_absolute_difference_as_percent_of_the_mean_size": 7.9, "mean_absolute_difference_in_changes_between_members_as_percent_of_their_mean_size": 10.8}}}]}